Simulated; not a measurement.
{"formula": "Cs2RbCoF6", "space_group": "Immm", "property": "magnetic ground state among collinear orders", "method": {"name": "r²SCAN+U (U = 2.3 eV on Co)", "program": "dft", "known_error": "On oxides and halides with a U in our tests, it told rightly whether a magnet has a net moment or is an antiferromagnet in 158 of 184, missed measured ordered moments by 0.3 μB on average, and gave an order to 10 of 11 that really have none. Its competing phases and elements may have used any of our builds. Put on one zero, their energies agreed within 0.13 meV per atom in nine of ten, but about one magnetic run in fifty ended in another state."}, "notes": ["The moments are spins alone, and a site's is that within a sphere whose radius is about 0.4 of its atom's shortest bond.", "A label such as F2 counts that element's sites, in the structure's order.", "In our tests on five chlorides and bromides, the gap in r²SCAN with a U was up to 1.5 eV too narrow. We have tested no fluoride, whose gap may be several eV too narrow.", "With a U, an order of the d orbitals can distort a crystal far more than it really does."], "caution": "Some of these results are doubtful; see the notes after them.", "values": {"magnetic_order": "antiferromagnetic", "kind_of_order_is_decided_in_this_method": true, "net_moment_μB_per_formula_unit": 0.0, "site_moments_μB": {"Co": [3.16, -3.16], "F2": [0.11, -0.11], "F1": [0.09, -0.09]}, "list_of_orders": [{"order": "the ground state's order (spins opposed in half of the Co–Co pairs at 6.49 Å)", "energy_meV_per_magnetic_atom": -0.5}, {"order": "parallel spins", "energy_meV_per_magnetic_atom": 0}, {"order": "spins opposed in 2/3 of the Co–Co pairs at 6.49 Å", "energy_meV_per_magnetic_atom": 0.0}]}, "structure": {"cell": {"a": 6.453, "b": 6.498, "c": 9.23}, "sites": [["Cs", "4i", 0, 0, 0.2504], ["Rb", "2b", 0, 0.5, 0.5], ["Co", "2d", 0.5, 0, 0.5], ["F", "4j", 0.5, 0, 0.2888], ["F", "8n", 0.2064, 0.2888, 0]], "relaxed_in": "r²SCAN+U (U = 2.3 eV on Co)", "starting_structure": "a calculated one from the Open Quantum Materials Database"}, "ground_state": {"method": "r²SCAN+U", "program": "dft", "energy_above_hull_meV_per_atom": 0}, "notes_on_the_results": {"notes": ["By their coarse meshes of k-points, the list's energies can be several meV off.", "The lowest orders that were compared lie within 1 meV per magnetic atom of each other, so in this method the crystal would order only below about 10 K, if at all, unless other pairs of spins couple more strongly.", "The crystal's structure is within 0.1 Å of space group Fm-3m.", "The crystal's relaxation began in space group Fm-3m with 10 atoms in the primitive cell, and didn't keep that symmetry.", "Spins are opposed in all of the Co–Co pairs at 6.45 Å and in 2/5 at 6.50 Å. The spins form alternating (1 0 −1) layers, 5.3 Å apart. In the usual cubic axes of the undistorted crystal, they are (111) layers. With its spins parallel, the net moment is 4.00 μB per formula unit, which counts the spin outside the spheres too.", "This is the lowest state found from seven collinear starts. The list's distances and energies, per Co, are from rougher runs with fewer k-points, on one structure close to the final one. With the two compared states relaxed and with the full k-points, this state lies 0.5 meV per Co below parallel spins.", "The electrons with a U may settle in several states, and this is the lowest that a search found in this cell. The orbitals with a U have less symmetry than the starting structure, and the atoms were free to follow."]}}